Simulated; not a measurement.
{"formula": "Ag3SbSe4", "space_group": "I-42m", "property": "band gap", "method": {"name": "HSE06, without phonons or spin–orbit coupling, but for the values that name the coupling", "program": "dft", "known_error": "In our tests on 80 compounds of Cu or Ag, HSE06 missed the measured gap by 0.35 eV on average, and was usually too narrow."}, "notes": ["The change that spin–orbit coupling makes to the gap is from HSE06 made self-consistent with it.", "The remaining notes are on the crystal's structure and ground state.", "r²SCAN+rVV10 puts Cu's and Ag's filled d levels too high, so such a compound's gap is typically 0.6 to 1.1 eV too narrow, and can close."], "structure": {"cell": {"a": 6.041, "c": 11.893}, "sites": [["Ag", "2a", 0, 0, 0], ["Ag", "4d", 0, 0.5, 0.25], ["Sb", "2b", 0, 0, 0.5], ["Se", "8i", 0.2413, 0.2413, 0.3765]], "relaxed_in": "r²SCAN+rVV10", "starting_structure": "a calculated one from the Alexandria database"}, "values": {"band_gap_eV": 0.51, "gap_type": "direct", "valence_top_at": "Γ", "conduction_bottom_at": "Γ", "least_direct_gap_eV": 0.51, "band_gap_with_spin_orbit_eV": 0.42, "least_direct_gap_with_spin_orbit_eV": 0.42}, "ground_state": {"method": "r²SCAN+rVV10", "program": "dft", "energy_above_hull_meV_per_atom": 52, "band_gap_eV": 0.0, "band_gap_with_spin_orbit_eV": 0.0, "magnetic_order": "none"}, "notes_on_the_results": {"notes": ["The structure was relaxed as a metal's, since r²SCAN+rVV10 leaves it no gap."]}, "run_times": {"this_property": ["HSE06 single point with band energies, 2 runs (8 atoms, 75 k-points): 73 s (bands at 3 k-points) and 75 s (bands at 4 k-points) on 16 vCPUs.", "HSE06 single point (8 atoms, 75 k-points): 36 s on 16 vCPUs (AMD EPYC).", "HSE06+SOC single point (8 atoms, 75 k-points): 4.2 min on 16 vCPUs (AMD EPYC).", "HSE06+SOC single point with band energies (8 atoms, 75 k-points, bands at 3 k-points): 4.3 min on 32 vCPUs (AMD EPYC).", "Together these used 4.2 vCPU-hours."]}}